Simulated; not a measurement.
{"formula": "Cs4Hg3Br10", "space_group": "I4/mmm", "property": "Bader charges", "method": {"name": "r²SCAN+rVV10, with Bader's analysis of the density", "program": "our DFT code", "known_error": "In our tests on over 100 crystals, our DFT code's and VASP's mean charges of an element differed by 0.01 e in the median, and by about 0.3 e at most, in perchlorates, where our DFT code's match a calculation with all the electrons."}, "notes": ["Sites are numbered by element in the order of the structure's list, and are given only where an element's atoms differ by 0.05 e or more.", "A Bader charge is not an oxidation state: in a salt it's usually smaller, and in an alloy it also counts how the atoms share the space.", "Our own script averages the atoms' charges, and gives any maximum of the density on a bond between two like atoms of a non-metal or metalloid to those atoms.", "Electrons between the atoms, as in an electride, count as an atom's unless the density has a maximum there.", "The values leave out spin–orbit coupling."], "values": {"mean_charges_e": {"Cs": 0.86, "Hg": 0.75, "Br": -0.57}, "charges_of_unlike_sites_e": {"Br1": -0.55, "Br2": -0.55, "Br3": -0.64, "Br4": -0.56}, "mean_basin_volumes_Å3": {"Cs": 39.5, "Hg": 20.5, "Br": 37.7}}, "structure": {"cell": {"a": 5.558, "c": 39.484}, "sites": [["Cs", "4e", 0, 0, 0.3022], ["Cs", "4e", 0, 0, 0.4325], ["Hg", "2a", 0, 0, 0], ["Hg", "4e", 0, 0, 0.1426], ["Br", "4c", 0, 0.5, 0], ["Br", "4e", 0, 0, 0.0703], ["Br", "4e", 0, 0, 0.2115], ["Br", "8g", 0, 0.5, 0.1363]], "relaxed_in": "r²SCAN+rVV10", "starting_structure": "a calculated one from the Alexandria database"}, "ground_state": {"method": "r²SCAN+rVV10", "program": "our DFT code", "energy_above_hull_meV_per_atom": 9, "magnetic_order": "none"}, "notes_on_the_results": {"notes": ["The basins leave out 2% of the cell, where the density is under 0.001 electrons per bohr³."]}, "run_times": {"this_property": ["Our DFT code, r²SCAN+rVV10 single point with Bader charges (17 atoms, 243 k-points): 16 s on 16 vCPUs (Intel Xeon)."]}}